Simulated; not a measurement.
{"formula": "La6GaAl", "space_group": "I4/mmm", "property": "relaxed structure and formation energy", "method": {"name": "r²SCAN", "program": "dft", "known_error": "On alloys and other crystals with few anions or none in our tests, it missed measured formation enthalpies by 0.05 eV per atom and volumes by 1.5% on average. Its competing phases and elements may have used any of our builds. Put on one zero, their energies agreed within 0.13 meV per atom in nine of ten, but about one magnetic run in fifty ended in another state."}, "notes": ["DFT took every step of the relaxation. No distortion of lower symmetry was looked for, except any that an order of spins or orbitals brings, so the crystal may be unstable against one.", "The hull is built from a list of measured and predicted phases of these elements, in the same method. Most of those were relaxed by a learned potential and then loosely by DFT, which in a few left the potential's cell as it was.", "The states at the Fermi level are averaged over about 0.1 eV.", "A label such as La1 counts that element's sites, in the structure's order.", "The formation energy is relative to double hcp La, α-Ga and fcc Al.", "Our list of phases has no other structure of this formula, so none was compared."], "caution": "Some of these results are doubtful; see the notes after them.", "structure": {"cell": {"a": 5.527, "c": 17.301}, "sites": [["La", "4e", 0, 0, 0.2509], ["La", "8g", 0, 0.5, 0.1009], ["Ga", "2a", 0, 0, 0], ["Al", "2b", 0, 0, 0.5]], "relaxed_in": "r²SCAN", "before_relaxation": {"source": "a calculated one from the Alexandria database", "space_group": "I4/mmm", "cell": {"a": 5.333, "c": 17.968}, "sites": [["La", "4e", 0, 0, 0.2518], ["La", "8g", 0, 0.5, 0.1046], ["Ga", "2a", 0, 0, 0], ["Al", "2b", 0, 0, 0.5]]}}, "values": {"formation_energy_eV_per_atom": -0.264, "energy_above_hull_meV_per_atom": 56, "cohesive_energy_eV_per_atom": 4.02, "band_gap_eV": 0.0, "states_at_fermi_level_per_eV_per_atom": 0.94, "unenhanced_sommerfeld_coefficient_mJ_per_K2_per_mol_of_atoms": 2.22, "density_g_per_cm3": 5.84, "volume_Å3_per_atom": 33.04, "magnetic_order": "antiferromagnetic", "kind_of_order_is_decided_in_this_method": true, "net_moment_μB_per_formula_unit": 0.0, "dimensions_of_bonding": 3, "is_polar": false, "nearest_neighbours_Å": {"La–Al": 3.27, "La–Ga": 3.27, "La–La": 3.49}, "neighbours": {"La1": "12 La (4 at 3.77, 4 at 3.79 and 4 at 3.91 Å)", "La2": "2 Ga at 3.27 Å, 2 Al at 3.27 Å and 9 La at 3.49 to 3.91 Å", "Ga": "8 La at 3.27 Å [cube]", "Al": "8 La at 3.27 Å [cube]"}, "shortest_distances_of_other_pairs_Å": {"Ga–Al": 3.91}, "lowest_mixture_of_other_formulas": [{"formula": "La3Al", "space_group": "P6_3/mmc", "share_of_atoms": 0.5, "formation_energy_eV_per_atom": -0.259, "structure_is_from": "the Materials Project"}, {"formula": "La3Ga", "space_group": "P2_1/c", "share_of_atoms": 0.5, "formation_energy_eV_per_atom": -0.38, "structure_is_from": "our own calculations"}], "energy_above_that_mixture_meV_per_atom": 56}, "notes_on_the_results": {"notes": ["Started from a learned potential's guess instead, DFT relaxes the crystal into another form, which isn't clearly lower.", "Only some starts reach its moments, and DFT often gives such a metal moments that the real one lacks, so this one's may not be real."]}, "run_times": {"relaxation_and_ground_state": ["The learned potential PET-MAD, first guess at the structure, which DFT may not use (8 atoms): 16 s on 4 vCPUs (Intel Xeon).", "r²SCAN single point, 28 runs: from 7 s (8 atoms, 147 k-points, light settings) to 81 s (16 atoms, 64 k-points, spin-polarised, light settings) on 4 vCPUs (AMD EPYC), summing to 13 min.", "r²SCAN single point, 6 runs (16 atoms, spin-polarised): from 20 s (64 k-points, light settings) to 30 s (100 k-points, light settings) on 16 vCPUs (AMD EPYC), summing to 2.5 min.", "r²SCAN relaxation, 5 runs: from 17 s (8 atoms, 392 k-points, 5 steps) to 41 s (16 atoms, 72 k-points, spin-polarised, 6 steps) on 16 vCPUs (AMD EPYC), summing to 2.4 min.", "r²SCAN relaxation, 2 runs (8 atoms): 13 s (75 k-points, 5 steps) and 20 s (147 k-points, 6 steps) on 4 vCPUs (AMD EPYC).", "r²SCAN single point with band energies (16 atoms, 243 k-points, bands at 66 k-points, spin-polarised): 52 s on 16 vCPUs (AMD EPYC).", "Together these used 2.4 vCPU-hours."]}}